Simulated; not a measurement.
{"formula": "RbTlHg2Br8", "space_group": "P-1", "property": "relaxed structure and formation energy", "method": {"name": "r²SCAN+rVV10", "program": "dft"}, "notes": ["The values with spin–orbit coupling rest on a further run, with no atom moved. All the others leave it out.", "The hull is built from a list of measured and predicted phases of these elements, in the same method. Most of those were relaxed by a learned potential and then loosely by DFT, which in a few left the potential's cell as it was.", "Without spin–orbit coupling, which lowers free atoms of Tl, Pb, Bi and Po, the cohesive energy is too high.", "A label such as Br1 counts that element's sites, in the structure's order.", "The formation energy is relative to bcc Rb, hcp Tl, solid Hg and solid Br₂.", "Our list of phases has no other structure of this formula, so none was compared.", "The gap of a halide in r²SCAN+rVV10 is typically 25 to 35% too narrow, by our tests."], "values": {"formation_energy_eV_per_atom": -0.777, "energy_above_hull_meV_per_atom": 36, "cohesive_energy_eV_per_atom": 2.15, "band_gap_eV": 1.77, "gap_is_direct": false, "least_direct_gap_eV": 1.92, "density_g_per_cm3": 5.42, "volume_Å3_per_atom": 33.97, "magnetic_order": "none", "formation_energy_with_spin_orbit_eV_per_atom": -0.769, "band_gap_with_spin_orbit_eV": 1.75, "least_direct_gap_with_spin_orbit_eV": 1.9, "dimensions_of_bonding": 3, "is_polar": false, "nearest_neighbours_Å": {"Hg–Br": 2.54, "Tl–Br": 2.62, "Rb–Br": 3.38}, "neighbours": {"Rb": "8 Br (2 at 3.38, 4 at 3.53 and 2 at 4.09 Å) [2 more Br at 4.42 Å]", "Tl": "6 Br (2 at 2.62, 2 at 2.85 and 2 at 2.87 Å) [TlBr₆ octahedron]", "Hg": "5 Br (4 at 2.54 to 3.00 and 1 at 3.39 Å) [2 more Br at 3.97 to 4.03 Å]", "Br1": "1 Hg at 2.78 Å, 1 Tl at 2.87 Å (Hg–Br–Tl 108°) and 1 Rb at 3.53 Å", "Br2": "1 Tl at 2.62 Å, 1 Rb at 3.38 Å and 1 Hg at 3.39 Å", "Br3": "1 Hg at 2.54 Å and 1 Tl at 2.85 Å (Hg–Br–Tl 95°)", "Br4": "2 Hg at 2.54 and 3.00 Å (94° apart) and 2 Rb at 3.53 and 4.09 Å"}, "shortest_distances_of_other_pairs_Å": {"Tl–Hg": 3.97}, "lowest_mixture_of_other_formulas": [{"formula": "HgBr2", "space_group": "Cmc2_1", "share_of_atoms": 0.5, "formation_energy_eV_per_atom": -0.542, "structure_is_from": "the Materials Project"}, {"formula": "Rb3Tl2Br9", "space_group": "P2_1/c", "share_of_atoms": 0.389, "formation_energy_eV_per_atom": -1.229, "structure_is_by_analogy": true}, {"formula": "TlBr3", "space_group": "C2/m", "share_of_atoms": 0.111, "formation_energy_eV_per_atom": -0.577, "structure_is_by_analogy": true}], "energy_above_that_mixture_meV_per_atom": 36}, "structure": {"cell": {"a": 6.782, "b": 7.044, "c": 9.474, "alpha": 113.39, "beta": 94.69, "gamma": 97.26}, "sites": [["Rb", "1a", 0, 0, 0], ["Tl", "1b", 0, 0, 0.5], ["Hg", "2i", 0.4891, 0.7331, 0.2101], ["Br", "2i", 0.076, 0.6929, 0.2111], ["Br", "2i", 0.1732, 0.8142, 0.6539], ["Br", "2i", 0.3729, 0.2594, 0.5299], ["Br", "2i", 0.496, 0.2708, 0.0585]], "relaxed_in": "r²SCAN+rVV10", "before_relaxation": {"source": "a calculated one from the Alexandria database", "space_group": "P-1", "cell": {"a": 7.124, "b": 7.66, "c": 9.687, "alpha": 112.41, "beta": 94.24, "gamma": 94.33}, "sites": [["Rb", "1a", 0, 0, 0], ["Tl", "1b", 0, 0, 0.5], ["Hg", "2i", 0.4819, 0.689, 0.2059], ["Br", "2i", 0.108, 0.7309, 0.213], ["Br", "2i", 0.1786, 0.8295, 0.6488], ["Br", "2i", 0.3361, 0.2733, 0.543], ["Br", "2i", 0.4556, 0.2721, 0.0458]]}}, "notes_on_the_results": {"notes": ["DFT reaches this structure both by itself and after a learned potential has taken the relaxation's first steps. No distortion of lower symmetry was looked for, except any that an order of spins or orbitals brings, so the crystal may be unstable against one.", "Through its 6 Br, Tl shares edges with 2 Hg, and corners with 2 Hg. Through its 5 Br, Hg shares edges with 1 Tl and 1 Hg, and a corner with 1 Tl. That count leaves out Rb.", "The strongest bonds, judged by their lengths, form a three-dimensional network, which would be layers without the Hg–Br bonds of 3.00 Å or more.", "No moments survive from a start with parallel spins.", "The band gap is indirect, from the zone-boundary point k = (0, 0, 0.5) to Γ. The least direct gap lies at Γ. Here k is in the reciprocal axes of the conventional cell."], "on_the_method": {"known_error": "On compounds with a large volume per atom in our tests, it missed measured formation enthalpies by 0.06 eV per atom and volumes by 1.7% on average. Its competing phases and elements may have used any of our builds. Put on one zero, their energies agreed within 0.13 meV per atom in nine of ten, but about one magnetic run in fifty ended in another state."}}, "run_times": {"relaxation_and_ground_state": ["The learned potential PET-MAD, first guess at the structure, which DFT may not use (12 atoms): 10 s on 4 vCPUs (AMD EPYC).", "r²SCAN+rVV10 single point, 2 runs (12 atoms, 24 k-points, spin-polarised): 9 to 11 s each on 16 vCPUs (Intel Xeon).", "r²SCAN+rVV10 single point (12 atoms, 18 k-points): 15 s on 4 vCPUs (Intel Xeon).", "r²SCAN+rVV10 relaxation, 4 runs (12 atoms): from 8 s (18 k-points, 7 steps) to 17 s (24 k-points, 10 steps) on 16 vCPUs, summing to 49 s.", "r²SCAN+rVV10 single point with band energies, 2 runs (12 atoms, 24 k-points): 5 s (bands at 14 k-points) and 18 s (bands at 104 k-points) on 16 vCPUs (Intel Xeon).", "r²SCAN+rVV10+SOC single point with band energies (12 atoms, 18 k-points, bands at 12 k-points): 12 s on 16 vCPUs (Intel Xeon).", "Together these used 29 vCPU-minutes."]}}